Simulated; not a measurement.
{"formula": "SrNb2As2", "space_group": "I4/mmm", "property": "electric field gradients and quadrupole couplings", "method": {"name": "r²SCAN", "program": "dft", "known_error": "In our tests on 74 crystals, 83 quadrupole couplings of various elements lay typically 10% from the measured ones, and within 25% four times in five, though small ones can be far off."}, "notes": ["The gradients are for atoms at rest. Vzz is the tensor's principal value of largest size. A coupling is the size of eQVzz/h, for the isotope's tabulated quadrupole moment Q (Stone, IAEA, INDC(NDS)-0833, 2021)."], "caution": "Some of these results are doubtful; see the notes after them.", "values": {"sites": {"Sr": {"Vzz_1e21_V_per_m2": -4.05, "asymmetry": 0.0, "isotope": "87Sr", "quadrupole_coupling_size_MHz": 29.9, "highest_NQR_line_MHz": 4.98}, "Nb": {"Vzz_1e21_V_per_m2": 7.12, "asymmetry": 0.0, "isotope": "93Nb", "quadrupole_coupling_size_MHz": 55.1, "highest_NQR_line_MHz": 9.19}, "As": {"Vzz_1e21_V_per_m2": 2.12, "asymmetry": 0.0, "Vzz_axis": "along c", "isotope": "75As", "quadrupole_coupling_size_MHz": 16.0, "highest_NQR_line_MHz": 7.98}}}, "structure": {"cell": {"a": 4.032, "c": 13.648}, "sites": [["Sr", "2a", 0, 0, 0], ["Nb", "4d", 0, 0.5, 0.25], ["As", "4e", 0, 0, 0.3772]], "relaxed_in": "r²SCAN", "starting_structure": "a calculated one from the Alexandria database"}, "ground_state": {"method": "r²SCAN", "program": "dft", "energy_above_hull_meV_per_atom": 55, "magnetic_order": "none"}, "notes_on_the_results": {"notes": ["At As, a coarser mesh of k-points changes the gradient by 10%.", "By Löwdin's projections, As's p orbital along the axis of Vzz holds 1.22 electrons, and the two across it 1.28 each on average. These counts move charge from anions to cations, so they compare only between sites with like neighbours, and to about 0.03 electron. In our tests an imbalance of under 0.2 electron followed the gradient poorly.", "At Sr and Nb, a coarser mesh of k-points may change the gradient by up to a quarter, or by 0.04 × 10²¹ V/m² where it is small."]}, "run_times": {"this_property": ["r²SCAN single point with electric field gradients, 2 runs (5 atoms): 17 s (1,728 k-points) and 29 s (3,888 k-points) on 4 vCPUs (AMD EPYC).", "r²SCAN single point (5 atoms, 800 k-points): 16 s on 4 vCPUs (AMD EPYC).", "Together these used 4.1 vCPU-minutes."]}}